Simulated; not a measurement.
{"formula": "Sr3RhZn2", "space_group": "Pnma", "property": "orbital make-up of the electronic states", "method": {"name": "r²SCAN, with Löwdin's projections of the states", "program": "our DFT code", "known_error": "In our tests on 61 crystals, our DFT code and VASP agreed within 0.05 eV on a centre and 1 point on a share nine times in ten, but another choice of orbitals often changes a share by 10 to 60% of itself, and typically moves a centre by 0.1 eV, or by 0.3 for an early metal's d and 0.7 for a metal's p."}, "notes": ["Our DFT code projects the states on free atoms' orbitals, made orthogonal by Löwdin's method, and our own script averages over energy, so counts and shares are approximate.", "A shell's centre is the mean energy of the middle 80% of its filled states, over all its element's atoms, and its marks are the means around their 10% and 90% points. Its count includes its share of the bonds, so a formally empty shell has one too.", "In our tests against measurement (in arXiv:1505.05245 and arXiv:2007.11150), r²SCAN put the d states of Zn and Cd 1.6 to 3.2 eV too high.", "Energies are from the Fermi level, and states are counted down to −12 eV, or −17 for Zn 3d. A shell may have gaps between its marks, so its centre is a mean and needn't be a level. Weight in a distant band can pull a mark far out, and the centre too.", "Densities of states are of both spins, and are converged to about 5%, except beside narrow peaks and in dips. Those at the Fermi level are averaged over about 0.1 eV, so beside a steep edge they take in its tail.", "The rest of the states lies in shells that aren't named, such as most elements' outer s, or in no orbital, as between the atoms. Most metals' empty p shells aren't projected on, so their neighbours' counts and shares take in part of that weight.", "The empty d shell of Sr is projected on for the shares, and not for the counts.", "The d shell of Sr is wide enough to take in part of the neighbours' states, so its weight at the Fermi level can be too high."], "values": {"filled_shells": {"Rh 4d": {"electrons_per_atom": 9.0, "centre_eV": -2.01, "lower_mark_eV": -2.9, "upper_mark_eV": -1.3}, "Zn 3d": {"electrons_per_atom": 10.0, "centre_eV": -7.32, "lower_mark_eV": -7.4, "upper_mark_eV": -7.2}}, "states_at_the_fermi_level_per_eV_per_atom": 0.57, "mean_states_per_eV_per_atom_in_ranges_from_the_fermi_level": {"−1.5 to 0 eV": 0.5, "−0.3 to 0 eV": 0.48, "0 to 0.3 eV": 0.7, "0 to 1.5 eV": 0.89}, "shares_at_the_fermi_level_percent": {"Sr 4d": 50, "Rh 4d": 12, "the rest": 38}, "states_at_the_fermi_level_per_eV_per_atom_of_its_element": {"Sr 4d": 0.57, "Rh 4d": 0.4, "Zn 3d": 0.007}}, "structure": {"cell": {"a": 12.685, "b": 4.385, "c": 13.005}, "sites": [["Sr", "4c", 0.0605, 0.25, 0.1269], ["Sr", "4c", 0.2161, 0.25, 0.7945], ["Sr", "4c", 0.3879, 0.25, 0.0504], ["Rh", "4c", 0.126, 0.25, 0.3673], ["Zn", "4c", 0.29, 0.25, 0.4799], ["Zn", "4c", 0.4631, 0.25, 0.817]], "relaxed_in": "r²SCAN", "starting_structure": "a calculated one from the Alexandria database"}, "ground_state": {"method": "r²SCAN", "program": "our DFT code", "energy_above_hull_meV_per_atom": 3, "magnetic_order": "none"}, "notes_on_the_results": {"notes": ["Within 1.5 eV of the Fermi level the density of states, per eV and atom and averaged over about 0.1 eV, is highest (1.18) at +1.10 eV. Within 1.5 eV of the Fermi level it is lowest (0.22) at −1.00 eV."]}, "run_times": {"this_property": ["Our DFT code, r²SCAN single point with density of states, 2 runs (24 atoms, 72 k-points, 450-point k-mesh for the density of states): 1.9 to 2.3 min each on 16 vCPUs.", "Of these, the runs added for the analysis of the shells (methods run: r²SCAN) used 30 vCPU-minutes.", "Of these, the runs added for the analysis of the Fermi level (methods run: r²SCAN) used 37 vCPU-minutes.", "A calculation may also rest on runs that weren't added for it."]}}